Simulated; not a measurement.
{"formula": "GeAsP", "space_group": "P1", "property": "relaxed structure and formation energy", "method": {"name": "r²SCAN+rVV10", "program": "dft", "known_error": "On layered crystals in our tests, it missed measured formation enthalpies by 0.08 eV per atom and volumes by 1.9% on average. Its competing phases and elements may have used any of our builds. Put on one zero, their energies agreed within 0.13 meV per atom in nine of ten, but about one magnetic run in fifty ended in another state."}, "notes": ["A learned potential took the relaxation's first steps, and DFT finished it. No distortion of lower symmetry was looked for, except any that an order of spins or orbitals brings, so the crystal may be unstable against one.", "The hull is built from a list of measured and predicted phases of these elements, in the same method. Most of those were relaxed by a learned potential and then loosely by DFT, which in a few left the potential's cell as it was.", "A label such as Ge1 counts that element's sites, in the structure's order.", "Our list of phases has no other structure of this formula, so none was compared."], "caution": "Some of these results are doubtful; see the notes after them.", "values": {"formation_energy_eV_per_atom": 0.06, "energy_above_hull_meV_per_atom": 97, "cohesive_energy_eV_per_atom": 3.5, "band_gap_eV": 0.39, "gap_is_direct": false, "least_direct_gap_eV": 0.82, "density_g_per_cm3": 4.43, "volume_Å3_per_atom": 22.31, "magnetic_order": "none", "dimensions_of_bonding": 2, "is_polar": true, "nearest_neighbours_Å": {"P–P": 2.2, "Ge–P": 2.32, "As–P": 2.37}, "neighbours": {"Ge1": "1 P at 2.32 Å, 2 As at 2.45 and 2.46 Å and 1 Ge at 2.49 Å [GePAs₂, with angles of 101, 108 and 110°]", "Ge2": "2 P at 2.41 and 2.48 Å and 1 Ge at 2.49 Å [1 more P at 3.67 Å]", "As1": "1 P at 2.37 Å, 1 As at 2.46 Å and 1 Ge at 2.46 Å", "As2": "1 P at 2.38 Å, 1 Ge at 2.45 Å and 1 As at 2.46 Å", "P1": "1 P at 2.20 Å, 2 As at 2.37 and 2.38 Å and 1 Ge at 2.48 Å", "P2": "1 P at 2.20 Å and 2 Ge at 2.32 and 2.41 Å"}, "lowest_mixture_of_other_formulas": [{"formula": "GeAs", "space_group": "C2/m", "share_of_atoms": 0.667, "formation_energy_eV_per_atom": -0.056, "structure_is_from": "the Materials Project"}, {"formula": "P", "share_of_atoms": 0.333}], "energy_above_that_mixture_meV_per_atom": 97}, "structure": {"cell": {"a": 5.039, "b": 5.047, "c": 5.264, "alpha": 89.6, "beta": 89.55, "gamma": 89.56}, "sites": [["Ge", "1a", 0, 0, 0], ["Ge", "1a", 0.1614, 0.3398, 0.3006], ["As", "1a", 0.3354, 0.8219, 0.7036], ["As", "1a", 0.6682, 0.1746, 0.7043], ["P", "1a", 0.4981, 0.4974, 0.9907], ["P", "1a", 0.8096, 0.6591, 0.2355]], "relaxed_in": "r²SCAN+rVV10", "before_relaxation": {"source": "a calculated one from the Alexandria database", "space_group": "P1", "cell": {"a": 5.087, "b": 5.1, "c": 5.449, "alpha": 89.32, "beta": 89.29, "gamma": 89.6}, "sites": [["Ge", "1a", 0, 0, 0], ["Ge", "1a", 0.1595, 0.341, 0.2974], ["As", "1a", 0.3371, 0.8212, 0.7066], ["As", "1a", 0.6691, 0.1771, 0.7074], ["P", "1a", 0.4974, 0.4967, 0.9894], ["P", "1a", 0.8047, 0.6574, 0.2279]]}}, "notes_on_the_results": {"notes": ["With a gap as narrow as this crystal's, r²SCAN+rVV10 can put the wrong valley lowest, as it does in Ge.", "The strongest bonds, judged by their lengths, form layers, and the shortest contact between those is Ge–As at 3.36 Å.", "The formation energy is relative to diamond Ge, grey As and black P (measured enthalpies usually start from red P or else from white P, which lies higher).", "No moments survive from a start with parallel spins.", "The band gap is indirect, from a point near k = (0.01, −0.21, 0.04) to a point near k = (0.25, 0.29, 0). The least direct gap lies at a point near k = (0.02, 0.22, −0.03). Here k is in the reciprocal axes of the conventional cell.", "In r²SCAN+rVV10, a gap as narrow as this crystal's is often half the real one, or less."]}, "run_times": {"relaxation_and_ground_state": ["The learned potential PET-MAD, first guess at the structure, which DFT may not use (6 atoms): 19 s on 4 vCPUs (AMD EPYC).", "r²SCAN+rVV10 single point (6 atoms, 64 k-points, spin-polarised): 15 s on 4 vCPUs (AMD EPYC).", "r²SCAN+rVV10 relaxation, 3 runs (6 atoms): from 6 s (128 k-points, 2 steps) to 18 s (128 k-points, 9 steps) on 16 vCPUs, summing to 41 s.", "r²SCAN+rVV10 single point with band energies (6 atoms, 180 k-points, bands at 456 k-points): 16 s on 16 vCPUs (AMD EPYC).", "r²SCAN+rVV10 single point with band energies, 3 runs (6 atoms, 180 k-points): from 7 s (bands at 15 k-points) to 10 s (bands at 61 k-points) on 4 vCPUs (AMD EPYC), summing to 26 s.", "Together these used 19 vCPU-minutes."]}}